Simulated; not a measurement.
{"formula": "CsYCdSe3", "space_group": "Cmcm", "property": "point defect", "of": {"defect": "Cd vacancy"}, "method": {"name": "r²SCAN+rVV10 supercell at one k-point, searched from several starting structures in PBEsol, corrected for its size, and set against HSE06's band edges", "program": "VASP 6.6.1, with our DFT code for the band edges and the permittivity, and pydefect 0.10.1 for the correction", "known_error": "This sort of defect wasn't checked systematically, but donors' levels deeper than 0.1 eV were 0.4 eV from measured ones on average, and anion vacancies' 0.6 eV, and localised holes were up to 0.8 eV too deep; formation energies were 0.5 eV off for Schottky and Frenkel pairs, nearly all in halides, and a like calculation of neutral oxygen vacancies was 0.8 eV off."}, "notes": ["Charges from +4 to −2 were calculated, in a supercell of 48 atoms whose images lie 10.2 Å apart. There, at one mean-value k-point, away from Γ, VASP relaxed 45 defect structures with PBEsol, and then, with r²SCAN+rVV10, the best at each charge that the defect held. A relaxation stops, often at its first step in the second functional, once it is predicted to gain under 4 meV more in the first or 8 meV in the second, and that gain is counted. One that runs out of steps may have up to 50 meV left. The size correction (after Kumagai and Oba) uses a static permittivity of 7.0 to 13.3 by axis.", "The remaining notes are on the crystal's structure and ground state.", "The gap in r²SCAN+rVV10 is typically 20 to 30% too narrow, by our tests."], "caution": "Some of these results are doubtful; see the notes after them.", "values": {"host_band_gap_eV": 3.14, "stable_charges": [2, 0, -1, -2], "further_charges_may_be_stable": true, "transition_levels": [{"charges": "+2/0", "above_valence_band_eV": 0.27, "below_conduction_band_eV": 2.87}, {"charges": "0/-1", "above_valence_band_eV": null, "below_conduction_band_eV": null}, {"charges": "-1/-2", "above_valence_band_eV": 1.19, "below_conduction_band_eV": 1.95, "kind": "hole localised at the defect"}], "formation_energy_with_fermi_level_at_valence_band_top_eV": {"+4": 1.88, "+3": 1.24, "+2": 0.98, "0": 1.53, "-1": 2.13, "-2": 3.32}, "formation_energy_with_fermi_level_in_mid_gap_eV": 0.18, "growth_for_these_energies": {"favours_the_defect": "most", "chemical_potentials_from_elements_at_0_K_eV": {"Cd": -1.43}, "in_equilibrium_with": ["solid CsYSe₂ (structure by analogy)", "solid CsYSe₄ from Alexandria"]}, "opposite_growth": {"chemical_potentials_from_elements_at_0_K_eV": {"Cd": 0.0}, "in_equilibrium_with": ["elemental Cd"], "adds_to_formation_energy_eV": 1.43}, "unpaired_electrons": {"+2": 0, "0": 0, "-1": 1, "-2": 0}, "capture_of_a_carrier": {"charge_before": -1, "captures": "electron", "zero_phonon_line_eV": 1.95, "relaxation_energy_eV": 0.64, "mean_phonon_energy_meV": 17, "huang_rhys_factor": 36.8, "classical_barrier_to_nonradiative_capture_eV": 0.68, "emission_peak_if_radiative_eV": 1.32, "emission_width_at_300_K_eV": 0.44}}, "structure": {"cell": {"a": 4.247, "b": 15.82, "c": 11.094}, "sites": [["Cs", "4c", 0, 0.2571, 0.25], ["Y", "4a", 0, 0, 0], ["Cd", "4c", 0, 0.5431, 0.25], ["Se", "4c", 0, 0.9407, 0.25], ["Se", "8f", 0, 0.379, 0.5444]], "relaxed_in": "r²SCAN+rVV10", "starting_structure": "a measured one from the Crystallography Open Database"}, "ground_state": {"method": "r²SCAN+rVV10", "program": "our DFT code", "energy_above_hull_meV_per_atom": 0, "magnetic_order": "none"}, "notes_on_the_results": {"notes": ["Aligned by the mean electrostatic potential, HSE06's valence-band top lies 0.28 eV below r²SCAN+rVV10's, and its conduction-band bottom 0.19 eV above r²SCAN+rVV10's, whose gap is 2.66 eV with the supercell's settings. Unless it is said below, a deep level stays put while those edges move, so its depth changes by that edge's shift.", "The level (+2/0) takes more than one electron at once, and there the charge +1 lies at most 0.27 eV higher (which is what a free hole adds to the charge of 0), so the size of any negative U isn't known. The level (0/−1) isn't settled, since if the localised hole comes out too deep, it comes out too near the valence band. The crossing (0/−2) doesn't depend on that, and lies 0.89 eV above the valence-band top. At the level (−1/−2) the hole is localised on a single Se (one with 3 Cs and 2 Y neighbours). Its energy is taken from the orbital that it empties, in the distorted cell with that orbital filled, since r²SCAN would spread it out, and moves with the valence-band top from r²SCAN to HSE06.", "At a charge of −2, its 4 nearest Se (at first 2.59 to 2.67 Å away) move about 0.05 Å inwards. At a charge of 0, one Se atom nearby moves 1.1 Å towards the site, and then has 1 Se at 2.41 Å and 1 Y at 2.85 Å, while one other Se atom moves 0.9 Å towards the site. At a charge of +2, one Se atom nearby moves 2.9 Å, into the empty site, and then has 3 Se at 2.43 to 2.63 Å. At a charge of −1 the defect has the localised hole. 70% of its orbital is on one Se, with 9% on another Se nearby. The first Se's 2 bonds to Y, of 2.76 Å, lengthen by 0.14 Å, and its 3 bonds to Cs, of 3.65 to 3.71 Å, lengthen by between 0.05 and 0.44 Å. The Se moves 0.26 Å relative to those neighbours.", "At a charge of −1 the defect can capture an electron from the conduction-band bottom, which frees 1.95 eV. The atoms then move, by 5.4 amu^½ Å in mass-weighted distance, and give 0.64 eV to phonons, so the emission peaks at 1.32 eV. Of that relaxation, 0.19 eV is the correction for the cell's size, mostly for the ions' polarisation beyond it. The motion and its forces are only those within the cell. By the forces that set off that motion, the phonons' mean energy is 17 meV, and so the Huang–Rhys factor is 37. That makes the band 0.25 eV wide at half its height in the cold, and 0.44 eV at 300 K. The two states' parabolas cross 0.68 eV up, which is the classical barrier to capture without light. Any error in HSE06's gap passes into these energies. Stiff modes rule the phonons' mean energy, so the Huang–Rhys factor is a lower bound. In our tests in GaN, this method's emission peaks were 0.15 to 0.9 eV too low.", "At a charge of 0 or above, the vacancy's holes can bond the anions around it in many ways. So further starting structures brought those anions together, or moved one towards the empty site. The most promising new structures, if any, were also relaxed in r²SCAN+rVV10, and count where it finds them clearly lower. A still lower one isn't ruled out. That near the valence-band top, and at so high a charge, (+2/0) may not lie in the gap at all, given the error of the correction for the cell's size.", "These numbers aren't settled, and are only for information. Counted from the valence-band top, the runs put the level (0/−1) at 0.60 eV.", "With the Fermi level less than 1.48 eV below the conduction-band bottom its energy is below zero, so it would form until it had pushed the Fermi level back.", "At a charge of +4 and +3, where it isn't stable, the last carriers may be the band's own, which only so small a cell holds near the defect. The size correction reaches 2.1 eV, so the energy at a charge of +4 is less sure. The level (+2/0) lies inside r²SCAN's own valence band, and would leave the gap if it moved with that edge to HSE06's. The charge −1 is stable by only 0.29 eV, which is within this method's error, so it may not be stable at all. At a charge of +2 it has in effect become Se on Cd's site beside a vacancy of Se. No barrier to that change was calculated, so a plain vacancy may persist, with other levels. Only the nearest neighbours are listed, so longer bonds may be left out. HSE06 often makes so wide a gap too narrow, by a few tenths of an eV or, in the widest, by over 2 eV, so levels may lie further from one edge or both than is given, and one just inside the true gap may be missed. The edges' error also passes into the formation energies of charged states, and of those with a shallow or localised carrier."]}, "run_times": {"this_property": ["Our DFT code, r²SCAN single point, 2 runs (12 atoms): 15 s (24 k-points) and 19 s (120 k-points) on 4 vCPUs (AMD EPYC).", "Our DFT code, r²SCAN single point with band energies (12 atoms, 24 k-points, bands at 49 k-points): 9 s on 16 vCPUs (Intel Xeon).", "Our DFT code, r²SCAN single point with band energies (12 atoms, 24 k-points, bands at 8 k-points): 12 s on 4 vCPUs (AMD EPYC).", "Our DFT code, HSE06 single point with band energies (12 atoms, 24 k-points, bands at 1 k-point): 77 s on 16 vCPUs (AMD EPYC).", "Our DFT code, r²SCAN single point with band energies (12 atoms, 81 k-points, bands at 4 k-points): 21 s on 4 vCPUs (Intel Xeon).", "Our DFT code, r²SCAN DFPT Γ-point phonons, permittivity and Born charges with their ground state (12 atoms, 40 k-points, further k-points of its own for the field's response): 59 s on 16 vCPUs (AMD EPYC).", "pydefect, finite-size charge corrections, 51 runs: 1 to 5 s each on 4 vCPUs, summing to 2.4 min.", "Its runs, timed or not, include those on the perfect crystal, and any on an element, but not those behind its hull of competing phases."]}}